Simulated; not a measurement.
{"formula": "Pd3P2S8", "space_group": "P-3m1", "property": "the gap in a hybrid made for molecules, with unscreened exchange at long range", "method": {"name": "a long-range corrected hybrid, starting from the crystal as relaxed in r²SCAN+rVV10", "program": "dft", "settings": {"hybrid": "LC-wPBE"}, "run_in": "LC-ωPBE", "as_run": ["The DFT code calculated the crystal as relaxed in r²SCAN+rVV10, with no atom moved, in LC-ωPBE, which has no exact exchange at short range and 100% at long range, on PBE."], "in_general": "CAM-B3LYP (Yanai et al., 2004) and LC-ωPBE (Vydrov and Scuseria, 2006) lack a crystal's screening. Spin–orbit coupling and zero-point motion are left out. Allowing for those, in our tests CAM-B3LYP's gaps were 1 to 3 eV too wide in semiconductors and main-group oxides, and LC-ωPBE's 4 to 5, reaching 5 and 7 with partly filled d shells. CAM-B3LYP was within about 1 eV in alkali halides and alkaline-earth fluorides. The DFT code gives the levels and the moments. Our own scripts find the band edges, taking levels between the k-mesh's points from a like hybrid of shorter range."}, "notes": ["The DFT code calculated the crystal as relaxed in r²SCAN+rVV10, with no atom moved, in LC-ωPBE, which has no exact exchange at short range and 100% at long range, on PBE."], "values": {"band_gap_by_LC-ωPBE_in_eV": 7.6}, "structure": {"cell": {"a": 6.882, "c": 7.242}, "sites": [["Pd", "3e", 0.5, 0, 0], ["P", "2d", "1/3", "2/3", 0.3333], ["S", "2d", "1/3", "2/3", 0.5972], ["S", "6i", 0.1794, 0.8206, 0.1872]], "relaxed_in": "r²SCAN+rVV10", "starting_structure": "a measured one from the Crystallography Open Database"}, "notes_on_the_results": {"notes": ["Band gap (LC-ωPBE): 7.60 eV, indirect, from A to K. The least direct gap is 7.82 eV, at M. r²SCAN+rVV10's own gap is 1.69 eV, and its least direct gap is 1.83 eV."]}, "run_times": {"this_calculation": ["LC-ωPBE single point (13 atoms, 48 k-points): 55 s on 16 vCPUs (Intel Xeon).", "The DFT code, double-range-separated hybrid single point with band energies (13 atoms, 48 k-points, bands at 1 k-point): 32 s on 16 vCPUs (AMD EPYC).", "Together these used 23 vCPU-minutes."]}}